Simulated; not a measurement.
{"formula": "Mg3Si9B36C", "space_group": "R3m", "property": "band gap", "method": {"name": "HSE06, without phonons or spin–orbit coupling, but for the values that name the coupling", "program": "dft", "known_error": "In our tests on 150 semiconductors to which it gave 1 to 4 eV, HSE06 missed the measured gap by 0.3 eV on average, and was up to about 1 eV too narrow in ionic ones."}, "notes": ["Coordinates of k are in the reciprocal axes of the conventional cell."], "structure": {"cell": {"a": 10.084, "c": 16.382}, "sites": [["Mg", "9b", 0.1653, 0.8347, 0], ["Si", "3a", 0, 0, 0.1011], ["Si", "3a", 0, 0, 0.2445], ["Si", "3a", 0, 0, 0.6257], ["Si", "9b", 0.132, 0.868, 0.2769], ["Si", "9b", 0.2027, 0.7973, 0.7303], ["B", "9b", 0.0969, 0.9031, 0.5676], ["B", "9b", 0.1482, 0.8518, 0.4004], ["B", "9b", 0.1901, 0.8099, 0.6062], ["B", "9b", 0.2474, 0.7526, 0.4404], ["B", "18c", 0.0034, 0.1765, 0.8694], ["B", "18c", 0.0084, 0.3035, 0.5539], ["B", "18c", 0.0438, 0.3714, 0.4519], ["B", "18c", 0.1557, 0.4876, 0.1384], ["C", "3a", 0, 0, 0.7371]], "relaxed_in": "r²SCAN", "starting_structure": "a calculated one from the Materials Project"}, "values": {"band_gap_eV": 1.64, "gap_type": "direct", "valence_top_at": "zone-boundary point k = (0.5, 0, 0.5)", "conduction_bottom_at": "zone-boundary point k = (0.5, 0, 0.5)", "least_direct_gap_eV": 1.64, "band_gap_with_spin_orbit_eV": 1.64}, "ground_state": {"method": "r²SCAN", "program": "dft", "energy_above_hull_meV_per_atom": 0, "band_gap_eV": 1.22, "magnetic_order": "none"}, "notes_on_the_results": {"notes": ["Spin–orbit coupling doesn't change the gap in r²SCAN on this structure, and so is taken not to change HSE06's."]}, "run_times": {"this_property": ["HSE06 single point with band energies (49 atoms, 50 k-points, bands at 2 k-points): 77 s on 16 vCPUs (AMD EPYC).", "r²SCAN+SOC single point with band energies (49 atoms, 3×3×3 k-mesh, with a search for the band edges over many further k-points): 77 s on 16 vCPUs (AMD EPYC).", "Together these used 41 vCPU-minutes.", "Of these, the runs added for a study of the band edges with spin–orbit coupling (methods run: r²SCAN+SOC) used 21 vCPU-minutes.", "A calculation may also rest on runs that weren't added for it."]}}